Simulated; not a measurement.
{"film": "amorphous In–Ga–Zn oxide (In:Ga:Zn = 1:1:2)", "defect": "an oxygen vacancy", "method": "Plane-wave PAW DFT in VASP 6.6.1, with the potentials In_d, Ga_d_GW, Zn, O and H, at 450 eV, in a periodic amorphous cell of about 72 metal atoms, made self-consistent at the one k-point (¼, ¼, ¼). Each run begins with a rough one in PBEsol, which in a charged cell gives a BRMIX warning, as it starts from neutral atoms. Every run is a single point at a structure that r²SCAN relaxed in our DFT code, in a cell that a learned potential had quenched. A defect's structure is a minimum from a search about one site. It needn't be the lowest there, nor its charge the stable one. The cell has one defect for about 100 O, and a uniform background cancels any charge. Its O are matched to the perfect film's by the least movement, which also names any vacant site, and a distance from the defect is from the nearest of that site and its H. The O K edge is the absorption of X-rays by one O's 1s electron, in the dipole approximation, as the mean of three polarisations. The cell is made self-consistent, without spin, with a whole 1s electron or half of one taken from that O and from the cell, in the meta-GGA r²SCAN or LAK. With that density held, the empty levels are found at four special k-points. A line's energy is its level, plus the cost in total energy of the whole hole in the same functional, plus one constant for each method, which puts crystalline ZnO's highest peak at 537.6 eV, the median of seven published spectra, which span 1.1 eV. Lines are Gaussians, 1 eV wide at half height, and there are no vibrations or excitations of a second electron. Everything is for 528 to 548 eV. The edge is where the cross-section first reaches 0.25 Mb, the mean energy is weighted by it, and a peak is a maximum that stands out by 3% of the highest. An initial-state shift is the depth of r²SCAN's 1s level with no hole, less the mean in the perfect cell. For that, the levels of the half of the atoms that lie furthest from the defect are aligned with the perfect cell's. The O is the hydroxyl's, or at a vacancy the one within 4 Å whose level the vacancy changes most, up or down. It's compared with the O at the same site of the perfect film. A film's spectrum would be the mean over all its O. The initial-state shifts aren't corrected for the charged defect's periodic images or background. In, Ga and Zn count as bonded to O within 2.65, 2.35 and 2.5 Å, and to H within 2.45, 2.2 and 2.25, and H to O within 1.3.", "film's_making": "The film is modelled by 8 cubic, periodic and stoichiometric cells of 162 atoms, with no surface and no hydrogen of their own. A learned potential cooled each from a melt, at 30 K/ps from 1,900 to 700 K, at no pressure. Most compositions were cooled more slowly, but those like this one then tend to crystallise. r²SCAN relaxed the cells to zero pressure, though a cube keeps a shear stress of about 1 GPa, and aged them: it put a vacancy (neutral, and +2) or a proton at each O, or a hydride beside each metal atom, relaxed, undid that and relaxed again, and kept any form that was over 0.04 eV lower with no O–O or metal–metal bond. A wider search can still find lower ones. A sputtered or ALD film isn't made so, and its structure may differ.", "known_errors": "At three sites in r²SCAN with a whole hole, a 3×3×3 mesh in place of the four k-points changed the cross-section by 1% on average, and moved the edge and peaks by at most 0.1 eV, though a faint peak can come or go. No larger cell was tried, and no second code has repeated a spectrum.", "lab_check": "Six measured peaks of crystalline β-Ga₂O₃, In₂O₃ and Mg(OH)₂ were compared with our nearest ones. On the scale that we had fixed beforehand, from the highest peaks of ZnO and MgO, r²SCAN's with a whole hole were 1.0 eV off on average, or 30% of the peaks' spacing, which misses our bar of 15%. That matched different peaks of MgO, so after seeing the spectra we set the scale here on ZnO alone. On it the miss is 0.5 eV (15%) with a whole hole in either functional, which is no fresh test. Half a hole does as well on the oxides, but gives no separate first peak in the hydroxide. The heights weren't checked, and we found no measured spectrum of a film like these or of a defect.", "series": "O K edges: oxygen vacancies in amorphous In–Ga–Zn oxide (In:Ga:Zn = 1:1:2)", "cell": {"name": "cell 1, site 132", "atoms_with_no_defect": "In18 Ga18 Zn36 O90", "side_Å": 12.81, "film's_density_g/cm³": 5.67}, "charge": "+2", "metals_about_the_vacant_site_in_the_perfect_film": "Ga2Zn", "atoms_within_4_Å_of_the_defect_or_described_below,_by_their_numbers_in_this_cell,_xyz_in_Å": "the vacant site: 0.00 0.00 0.00; O 141: 1.04 0.71 -0.96; Ga 22: 1.39 -0.97 -0.17; Ga 18: -0.50 1.69 -0.82; Zn 64: -1.61 -0.88 0.64; O 101: -0.21 -2.08 -0.06; O 74: -2.01 0.57 -0.72; O 151: 1.65 -1.22 1.74; O 95: -1.49 0.06 2.30; O 113: -0.29 2.89 0.52; O 158: 1.36 -1.74 -2.15; O 127: 3.23 -0.36 -0.32; Zn 51: -2.29 -0.56 -2.31; In 14: 0.62 -0.19 3.28; Zn 63: 2.02 0.12 -2.67; In 3: -1.36 2.29 2.25; O 123: -0.79 2.53 -2.44; O 147: 0.52 1.84 3.10; Zn 40: -0.32 -3.63 1.19; O 102: -3.40 -1.77 0.57; Zn 38: 3.60 1.58 -0.33; O 77: -1.09 -0.27 -3.79", "about_this_form": ["This form is a minimum in r²SCAN, but not in HSE06. Relaxing it in HSE06 in our DFT code led to another structure, with a move of 0.8 Å and a formation energy about 0.1 eV lower. All values here, HSE06's included, are at r²SCAN's structure.", "The film doesn't go back once this defect is undone, so its changes include a lasting rearrangement."], "O": "atom 74", "is": "the most changed O within 4 Å", "neighbours_(and_how_many_O_each_metal_has)": "Ga at 1.89 Å (4 O), Zn at 1.97 Å (4 O), Zn at 2.01 Å (4 O), Zn at 2.04 Å (4 O)", "from_the_defect_Å": 2.21, "in_the_perfect_film": "Zn at 1.85 Å (3 O), Zn at 2.01 Å (4 O), Zn at 2.02 Å (4 O), In at 2.24 Å (6 O)", "moved_from_there_Å": 0.97, "initial-state_shift_in_r²SCAN_eV": 0.96, "of_which_the_change_from_the_perfect_film_eV": 0.87, "absorption_in_the_perfect_film": {"cross-section_in_Mb_at_every_0.5_eV_from_528_eV": {"r²SCAN, whole hole": "0.00 0.00 0.00 0.00 0.00 0.01 0.05 0.13 0.33 0.69 0.95 0.91 0.81 0.72 0.66 0.64 0.67 0.69 0.73 0.75 0.72 0.68 0.70 0.70 0.65 0.62 0.59 0.57 0.58 0.56 0.49 0.44 0.43 0.38 0.33 0.31 0.32 0.33 0.32 0.29 0.27", "r²SCAN, half a hole": "0.00 0.00 0.00 0.00 0.01 0.03 0.07 0.16 0.35 0.63 0.86 0.99 0.96 0.82 0.71 0.69 0.71 0.76 0.82 0.84 0.78 0.83 0.91 0.85 0.80 0.77 0.72 0.73 0.75 0.69 0.61 0.56 0.50 0.44 0.41 0.41 0.41 0.39 0.37 0.34 0.31", "LAK, whole hole": "0.00 0.00 0.00 0.00 0.00 0.02 0.07 0.17 0.40 0.73 0.89 0.85 0.77 0.68 0.61 0.60 0.66 0.70 0.71 0.70 0.68 0.65 0.68 0.68 0.63 0.61 0.57 0.55 0.55 0.53 0.47 0.43 0.41 0.37 0.32 0.30 0.32 0.32 0.31 0.28 0.27"}, "peaks_in_eV_(and_Mb)": {"r²SCAN, whole hole": "533.1 (0.96), 537.6 (0.75), 539.2 (0.71)", "r²SCAN, half a hole": "533.6 (1.00), 537.3 (0.85), 539.0 (0.91)", "LAK, whole hole": "533.0 (0.89), 536.8 (0.71), 539.2 (0.69), 546.4 (0.32)"}, "edge_eV": {"r²SCAN, whole hole": 531.85, "r²SCAN, half a hole": 531.77, "LAK, whole hole": 531.73}, "mean_energy_eV": {"r²SCAN, whole hole": 538.63, "r²SCAN, half a hole": 538.89, "LAK, whole hole": 538.58}}, "absorption_with_the_defect": {"cross-section_in_Mb_at_every_0.5_eV_from_528_eV": {"r²SCAN, whole hole": "0.00 0.00 0.00 0.00 0.00 0.00 0.00 0.01 0.04 0.15 0.36 0.55 0.72 0.99 1.32 1.47 1.31 1.08 0.98 0.95 0.89 0.76 0.60 0.51 0.51 0.49 0.46 0.42 0.38 0.34 0.32 0.33 0.34 0.35 0.37 0.37 0.37 0.37 0.32 0.28 0.29", "r²SCAN, half a hole": "0.00 0.00 0.00 0.00 0.00 0.00 0.01 0.04 0.10 0.22 0.32 0.40 0.54 0.77 1.10 1.38 1.44 1.30 1.23 1.27 1.25 1.05 0.83 0.75 0.71 0.68 0.61 0.56 0.49 0.44 0.45 0.42 0.41 0.43 0.42 0.45 0.45 0.40 0.33 0.32 0.36", "LAK, whole hole": "0.00 0.00 0.00 0.00 0.00 0.00 0.00 0.01 0.05 0.17 0.37 0.55 0.74 1.03 1.33 1.40 1.20 1.01 0.94 0.92 0.86 0.73 0.55 0.48 0.49 0.48 0.46 0.40 0.36 0.33 0.31 0.33 0.33 0.34 0.37 0.36 0.36 0.34 0.30 0.27 0.29"}, "peaks_in_eV_(and_Mb)": {"r²SCAN, whole hole": "535.4 (1.47), 546.1 (0.38)", "r²SCAN, half a hole": "535.8 (1.45), 537.7 (1.28), 545.8 (0.46)", "LAK, whole hole": "535.3 (1.42), 545.0 (0.37)"}, "edge_eV": {"r²SCAN, whole hole": 532.76, "r²SCAN, half a hole": 532.64, "LAK, whole hole": 532.7}, "mean_energy_eV": {"r²SCAN, whole hole": 538.58, "r²SCAN, half a hole": 538.95, "LAK, whole hole": 538.54}}, "change_from_the_perfect_film_eV": {"edge": {"r²SCAN, whole hole": 0.91, "r²SCAN, half a hole": 0.87, "LAK, whole hole": 0.98}, "mean energy": {"r²SCAN, whole hole": -0.05, "r²SCAN, half a hole": 0.06, "LAK, whole hole": -0.04}}, "run_times": ["r²SCAN ground state, with core levels and field gradients, in VASP, 2 runs (161 to 162 atoms): 581 to 937 s each on 16 vCPUs (AMD EPYC, Intel Xeon).", "r²SCAN single point with a core hole, and its absorption at that density, in VASP, 2 runs (161 to 162 atoms): 1,544 to 2,164 s each on 16 vCPUs (AMD EPYC, Intel Xeon).", "r²SCAN single point with half a core hole, and its absorption at that density, in VASP, 2 runs (161 to 162 atoms): 2,091 to 2,586 s each on 16 vCPUs (AMD EPYC, Intel Xeon).", "LAK single point with a core hole, and its absorption at that density, in VASP, 2 runs (161 to 162 atoms): 1,504 to 1,905 s each on 16 vCPUs (AMD EPYC, Intel Xeon).", "LAK ground state, with core levels and field gradients, in VASP, 2 runs (161 to 162 atoms): 660 to 872 s each on 16 vCPUs (AMD EPYC, Intel Xeon)."]}